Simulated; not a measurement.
{"formula": "Sc6Co16Si7", "space_group": "Fm-3m", "property": "Raman spectrum", "method": {"name": "harmonic modes at Γ, from force constants by displacements in r²SCAN", "program": "The DFT code, with our own scripts for the modes and their symmetries", "known_error": "In our tests on 8 metals, half of 23 measured Raman lines were met within 2.1%, but three were 13 to 15% off."}, "notes": ["The lines' areas aren't calculated.", "Scattering by magnons is left out.", "The k-points can move a metal's low modes far: in our tests a denser mesh raised one by half in one metal, and made a large imaginary one real in another.", "The remaining notes are on the crystal's structure and ground state.", "r²SCAN can give a metal moments that are too large, or that the real one lacks, and can choose the wrong order."], "caution": "Some of these results are doubtful; see the notes after them.", "structure": {"cell": {"a": 11.363}, "sites": [["Sc", "24e", 0.2838, 0, 0], ["Co", "32f", 0.1205, 0.1205, 0.1205], ["Co", "32f", 0.3266, 0.3266, 0.3266], ["Si", "4a", 0, 0, 0], ["Si", "24d", 0, 0.25, 0.25]], "relaxed_in": "r²SCAN", "starting_structure": "a calculated one from the Materials Project"}, "values": {"lines_allowed_by_symmetry": 11, "strongest_line_cm-1": null, "strongest_line_percent_of_area": null, "strongest_line_efficiency_1e-9_per_cm_per_sr": null, "total_efficiency_1e-9_per_cm_per_sr": null, "lines": [{"frequency_cm-1": 127, "symmetry": "Eg", "kinetic_energy_and_motion": "Sc 62%, Co 38%"}, {"frequency_cm-1": 158, "symmetry": "T2g", "kinetic_energy_and_motion": "Co 98%"}, {"frequency_cm-1": 195, "symmetry": "T2g", "kinetic_energy_and_motion": "Co 96%"}, {"frequency_cm-1": 202, "symmetry": "A1g", "kinetic_energy_and_motion": "Sc 92%"}, {"frequency_cm-1": 208, "symmetry": "T2g", "kinetic_energy_and_motion": "Co 90%"}, {"frequency_cm-1": 227, "symmetry": "Eg", "kinetic_energy_and_motion": "Co 63%, Sc 37%"}, {"frequency_cm-1": 243, "symmetry": "T2g", "kinetic_energy_and_motion": "Sc 83%, Co 17%"}, {"frequency_cm-1": 267, "symmetry": "A1g", "kinetic_energy_and_motion": "Co 92%"}, {"frequency_cm-1": 287, "symmetry": "T2g", "kinetic_energy_and_motion": "Co 100%"}, {"frequency_cm-1": 288, "symmetry": "A1g", "kinetic_energy_and_motion": "Co 100%"}, {"frequency_cm-1": 293, "symmetry": "Eg", "kinetic_energy_and_motion": "Co 99%"}], "optical_modes_by_where_symmetry_allows_them": {"Raman": "3A1g + 3Eg + 5T2g", "infrared": "9T1u", "neither Raman nor infrared": "3A2u + 3Eu + 3T1g + 5T2u"}}, "ground_state": {"method": "r²SCAN", "program": "dft", "energy_above_hull_meV_per_atom": 0, "magnetic_order": "antiferromagnetic"}, "notes_on_the_results": {"notes": ["In r²SCAN the crystal has no gap, so any laser would be in resonance.", "A separate calculation of its harmonic spectrum, by frozen waves, found no imaginary mode at its own wavevectors."]}, "run_times": {"this_property": ["r²SCAN finite-difference Γ-point phonons with their ground state (29 atoms, 6×6×6 k-mesh, spin-polarised): 54 min on 16 vCPUs (Intel Xeon)."]}}